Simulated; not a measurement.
{"fragment": "cyclo[CH2CH2CH2CH2CH]", "formula": "C5H9", "face": "NiSi(111)", "about": "Part of a network of reactions for the thermal atomic layer deposition of NiSi on itself. The slab was cut from the crystal at rev-vdW-DF2's lattice (a = 5.156, b = 3.364, c = 5.600 Å), and is 8.2 Å thick, with its lowest 57% of atoms held and Ni and Si outermost. In rev-vdW-DF2 it had the lowest surface energy, by only 1 to 3%, of 39 endings of 9 low-index faces that aren't polar, each in its smallest cell, at chemical potentials midway between those of the film's equilibria with its two neighbouring solids. In rev-vdW-DF2's tests of this slab with Cl, CO and an adatom, a finer k-mesh than the energies' moved an energy of adsorption by up to 0.01 eV (0.8%), a wider cell (where the site was the same) by 0.009 eV (0.7%), and more held layers by 0.03 eV (2.3%), where the percentages are of those energies' mean size.", "method": "Plane-wave PAW DFT. rev-vdW-DF2 made the structures and vibrations, from starts that learned potentials proposed, and r²SCAN+rVV10, optB88-vdW and RPBE are single points on those structures. optB88-vdW is close kin to rev-vdW-DF2, so their agreement shows little, and RPBE has no dispersion, so it binds large fragments too weakly. A star marks what is adsorbed. Each fragment is alone in its cell on a clean face, where a film that grows is crowded and rough. Energies are electronic, with no zero-point energy unless they say so. The slab is Ni42Si48, with its lowest 51 atoms held, in a cell of 1.16 nm² by 27.5 Å, with a dipole correction. Its k-mesh is 2×2 shifted for structures and 3×3 shifted for energies, which are extrapolated from a Gaussian smearing of 0.2 eV. Each energy had a search for lower electronic states. rev-vdW-DF2's also tested for a magnet, and the other methods have spin only where it found one. Free molecules and solids were relaxed in rev-vdW-DF2 too, in cells and meshes of their own, and each method has one cutoff for them and the slab. Atoms count as bonded within 1.22 times the sum of their covalent radii plus 0.1 Å, and hollows of different stacking aren't told apart. Wavenumbers are with the slab held still, so by the reduced mass the stretch of a bond to one of its atoms is too low, by up to about half where that atom is much the lighter.", "search": "The learned potential PET-MAD relaxed 112 starts, which were made by docking it at random sites. It then tried 96 changes to the lowest. Another learned potential relaxed 144 more starts. DFT relaxed 5 of the proposed structures.", "known_errors": ["Against 9 binding energies of H, O and small molecules on Ru, Rh and Ir, derived from measurements, the mean absolute error was 0.33 eV (29% of the mean size) in rev-vdW-DF2, 0.49 (43%) in r²SCAN+rVV10, 0.33 (29%) in optB88-vdW and 0.29 (25%) in RPBE. In rev-vdW-DF2, all of them were too strong. RPBE's error is mostly that of NH₃ and two alkanes, which it binds too weakly or not at all. In rev-vdW-DF2, 7 differences between them of over 0.2 eV (0.61 on average) were 25% off, and 100% had the right sign. So rev-vdW-DF2 missed our pass mark (0.2 eV and 25%, with differences under 50% off and 85% right in sign). Trends between faces are barely tested. No measured case had a halogen, a precursor or a large ligand, or was on Mo or a compound.", "A random 75 early fragments were searched again, about three times as hard and from another seed. In rev-vdW-DF2 that found a state over 0.1 eV lower (3% of a mean formation energy) in 6 of them, by at most 0.8 eV. The larger ones among them had had about 50 to 65 starts on PET-MAD, where later ones have 112."], "first_starts_that_became_something_else_on_PET-MAD": {"cyclo[CH2CH2CH2CHCH]* + H*": 2}, "formation_energy_eV": {"reaction": "5 CH4(g) → cyclo[CH2CH2CH2CH2CH]* + 5.5 H2(g)", "rev-vdW-DF2": 2.71, "r²SCAN+rVV10": 3.07, "optB88-vdW": 2.67, "RPBE": 4.13, "range": "1.46 eV, 46% of their mean size (0.40 eV without RPBE)", "signs": "agree"}, "in_rev-vdW-DF2": {"bonded": "C to 1 Si", "bonds_to_the_slab_Å": {"C1–Si(s)": [1.91]}, "own_bonds_Å": {"C1–C3": 1.56, "C3–C6": 1.54, "C6–C9": 1.53, "C1–C12": 1.56, "C9–C12": 1.53}, "bader_charge_e": -0.61, "bader_charges_e": {"C1": -0.65, "C3": 0.03, "C6": 0.04, "C9": 0.04, "C12": 0.03}, "work_function_eV": {"clean": 4.92, "with_it": 4.55}, "largest_move_of_a_slab_atom_Å": 0.12, "poses_and_their_eV_above_it_on_the_structures_mesh": [["C to 1 Si", 0.0], ["C to 1 Si", 0.03]], "structure_Å": "C1 0.00 0.00 1.96; H2 -0.77 -0.79 2.07; C3 -0.53 1.33 2.57; H4 -0.69 2.13 1.83; H5 -1.52 1.15 3.04; C6 0.51 1.74 3.63; H7 1.31 2.33 3.15; H8 0.08 2.35 4.43; C9 1.08 0.40 4.11; H10 0.35 -0.11 4.76; H11 2.02 0.50 4.67; C12 1.25 -0.38 2.80; H13 1.34 -1.47 2.93; H14 2.18 -0.04 2.30; Si(s) 0.38 0.03 0.08"}, "run_times": ["a search for a fragment's poses with the learned potential PET-MAD (104 atoms): 799 s on 16 vCPUs (AMD EPYC).", "relaxations with a learned potential, and not DFT (104 atoms): 14 s on one shared H100.", "rev-vdW-DF2 relaxation of a slab, 6 runs (90 to 104 atoms): 40 to 416 s each on 16 vCPUs (AMD EPYC).", "rev-vdW-DF2 single point on a slab, with a search for lower electronic states, 3 runs (90 to 104 atoms): 25 to 397 s each on 16 vCPUs (AMD EPYC).", "r²SCAN+rVV10 single point on a slab, with a search for lower electronic states, 2 runs (90 to 104 atoms): 171 to 247 s each on 16 vCPUs (AMD EPYC).", "optB88-vdW single point on a slab, with a search for lower electronic states, 2 runs (90 to 104 atoms): 38 to 97 s each on 16 vCPUs (AMD EPYC).", "RPBE single point on a slab, with a search for lower electronic states, 2 runs (90 to 104 atoms): 40 to 67 s each on 16 vCPUs (AMD EPYC).", "rev-vdW-DF2 force constants of an adsorbate by finite differences in the DFT code, 3 runs (104 atoms): 525 to 719 s each on 16 vCPUs (AMD EPYC)."]}